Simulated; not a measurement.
{"formula": "ZnSnAs2", "space_group": "I-42d", "property": "the electronic and static permittivities, Born charges and optical vibrations at Γ", "method": {"name": "the dielectric response, starting from the crystal as relaxed in r²SCAN0", "program": "our DFT code", "as_run": ["Our DFT code calculated the response to a field and the vibrations at Γ by perturbation theory in r²SCAN0, for the relaxed crystal. The force constants come from a coarser k-mesh than usual, and are corrected by the change that r²SCAN shows between the two."], "in_general": "Perturbation theory gives the electronic permittivity and, except in most magnets, the Born charges. Where it can't take the ground state's functional, another stands in. Harmonic vibrations give the ions' part. Against measurements, r²SCAN's electronic permittivity was typically 5% off (HSE06's 2%), at worst 31% high or 66% low, and the top frequency 3%. Across 120 crystals, r²SCAN's static permittivity was typically 4% off below 20, and 21% above. Our DFT code gives the electrons' response and force constants. A repeat uses VASP. Our own scripts take slopes where runs give only forces or Berry phases, impose symmetry and sum rules, find the modes, and apply Gonze and Lee's formulas."}, "notes": ["Our DFT code calculated the response to a field and the vibrations at Γ by perturbation theory in r²SCAN0, for the relaxed crystal. The force constants come from a coarser k-mesh than usual, and are corrected by the change that r²SCAN shows between the two."], "caution": "Some of these results are doubtful; see the notes after them.", "values": {"electronic_permittivity": null, "static_permittivity": null, "refractive_index": null, "birefringence": null, "lowest_optical_vibration_at_Γ_in_cm⁻¹": null, "highest_vibration_at_Γ_without_the_longitudinal_shift_in_cm⁻¹": null, "highest_vibration_at_Γ_with_the_longitudinal_shift_in_cm⁻¹": null}, "structure": {"cell": {"a": 5.844, "c": 11.7}, "sites": [["Zn", "4a", 0, 0, 0], ["Sn", "4b", 0, 0, 0.5], ["As", "8d", 0.2304, 0.25, 0.125]], "relaxed_in": "r²SCAN0", "starting_structure": "a measured one from the Crystallography Open Database"}, "notes_on_the_results": {"notes": ["This tool's values are printed only as calculated, and are too unsure to count as results. The response to a field didn't converge with the k-points of our usual mesh, nor with those of a finer one.", "Electronic permittivity ε∞, with the ions held: 10.26 in the plane of a and b and 10.37 along c, with a mean of 10.29. Well below the gap and above the vibrations, the mean gives a refractive index of 3.208, and the birefringence is 0.017, with the higher index for a field along c.", "Born charges in e, as means over directions: Zn +1.93, Sn +2.34, As −2.14 (principal values −2.40, −2.02 and −1.99).", "Static permittivity, with the ions free and the cell held: 12.3 in the plane of a and b and 12.5 along c, with a mean of 12.4. Of the 2.06 that the ions add to the mean, 0.92 comes from the vibration at 240 cm⁻¹ (kinetic energy 58% As and 37% Sn), 0.67 from that at 238 cm⁻¹ (53% As, 30% Zn and 16% Sn) and 0.20 from that at 226 cm⁻¹ (60% As and 39% Zn). The polar vibrations' mean frequency, weighted by what each adds and taken over inverse squares, is 233 cm⁻¹. That leaves out those under 170 cm⁻¹, which together add only 0.04.", "Optical vibrations at Γ, without the longitudinal shift, in cm⁻¹: 70* (×2), 86*, 91, 98* (×2), 170* (×2), 191, 193, 197, 212, 226* (×2), 235* (×2), 238*, 240* (×2), 243, 244*. Those marked * are infrared-active. The lowest one's kinetic energy is 36% As, 32% Sn and 32% Zn, and the highest one's 72% As, 17% Sn and 11% Zn. With the field that a long polar wave brings, the highest frequency in any direction is 260 cm⁻¹, and that vibration's kinetic energy is 54% As, 26% Zn and 20% Sn."], "on_the_method": {"caveats": ["This tool's values are printed only as calculated, and are too unsure to count as results."]}}, "run_times": {"this_calculation": ["Our DFT code, r²SCAN0 DFPT Γ-point phonons with their ground state (8 atoms, 32 k-points): 9.1 min on 16 vCPUs (AMD EPYC).", "Our DFT code, r²SCAN DFPT Γ-point phonons with their ground state (8 atoms, 32 k-points): 2.2 min on 4 vCPUs (Intel Xeon).", "Our DFT code, r²SCAN DFPT Γ-point phonons with their ground state (8 atoms, 200 k-points): 8.8 min on 16 vCPUs (Intel Xeon).", "Our DFT code, r²SCAN0 single point (8 atoms, 36 k-points): 81 s on 16 vCPUs (Intel Xeon).", "Our DFT code, r²SCAN0 DFPT permittivity and Born charges with their ground state (8 atoms, 36 k-points): 7.3 min on 16 vCPUs (Intel Xeon).", "Our DFT code, r²SCAN0 DFPT permittivity and Born charges with their ground state (8 atoms, 147 k-points): 11 min on 32 vCPUs (AMD EPYC).", "Together these used 13 vCPU-hours."]}}